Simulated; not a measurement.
{"formula": "La6FeRh2", "space_group": "P2_1/c", "property": "Bader charges", "method": {"name": "r²SCAN, with Bader's analysis of the density", "program": "our DFT code", "known_error": "In our tests on over 100 crystals, our DFT code's and VASP's mean charges of an element differed by 0.01 e in the median, and by about 0.3 e at most, in perchlorates, where our DFT code's match a calculation with all the electrons."}, "notes": ["A Bader charge is not an oxidation state: in a salt it's usually smaller, and in an alloy it also counts how the atoms share the space.", "Our own script averages the atoms' charges, and gives any maximum of the density on a bond between two like atoms of a non-metal or metalloid to those atoms.", "Electrons between the atoms, as in an electride, count as an atom's unless the density has a maximum there.", "The remaining notes are on the crystal's structure and ground state.", "r²SCAN puts the magnetic metals Cr, Fe and Co too low in energy beside many of their compounds, so one that has been made can seem unstable, most of all where that element is among its competing phases."], "values": {"mean_charges_e": {"La": 0.85, "Fe": -1.41, "Rh": -1.85}, "mean_basin_volumes_Å3": {"La": 29.8, "Fe": 22.2, "Rh": 32.2}}, "structure": {"cell": {"a": 6.851, "b": 7.42, "c": 12.283, "beta": 121.69}, "sites": [["La", "4e", 0.0819, 0.0669, 0.2449], ["La", "4e", 0.255, 0.6942, 0.0803], ["La", "4e", 0.3744, 0.1739, 0.0632], ["Fe", "2a", 0, 0, 0], ["Rh", "4e", 0.3125, 0.1057, 0.7741]], "relaxed_in": "r²SCAN", "starting_structure": "a calculated one from the Alexandria database"}, "ground_state": {"method": "r²SCAN", "program": "our DFT code", "energy_above_hull_meV_per_atom": 136, "magnetic_order": "none"}, "run_times": {"this_property": ["Our DFT code, r²SCAN single point with Bader charges (18 atoms, 180 k-points): 55 s on 16 vCPUs (Intel Xeon)."]}}